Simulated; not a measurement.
{"formula": "Sr2Bi2O5", "space_group": "P2_1/c", "property": "orbital make-up of the electronic states", "method": {"name": "r²SCAN, with Löwdin's projections of the states", "program": "our DFT code", "known_error": "In our tests on 61 crystals, our DFT code and VASP agreed within 0.05 eV on a centre and 1 point on a share nine times in ten, but another choice of orbitals often changes a share by 10 to 60% of itself, and typically moves a centre by 0.1 eV, or by 0.3 for an early metal's d and 0.7 for a metal's p."}, "notes": ["Our DFT code projects the states on free atoms' orbitals, made orthogonal by Löwdin's method, and our own script averages over energy, so counts and shares are approximate.", "A shell's centre is the mean energy of the middle 80% of its filled states, over all its element's atoms, and its marks are the means around their 10% and 90% points. Its count includes its share of the bonds, so a formally empty shell has one too.", "What a shell has below the lowest energy that is counted, as in the 2s bands of N, O and F, is left out, so its count can be short.", "Energies are from the valence-band top, and states are counted down to −12 eV, or −17 for Bi 6s. A shell may have gaps between its marks, so its centre is a mean and needn't be a level. Weight in a distant band can pull a mark far out, and the centre too.", "The shares of the highest filled and the lowest empty state are means over any states that are degenerate with them. Those within 0.3 eV can differ, since a flatter band nearby can outweigh that state.", "The rest of the states lies in shells that aren't named, such as most elements' outer s, or in no orbital, as between the atoms. Most metals' empty p shells aren't projected on, so their neighbours' counts and shares take in part of that weight.", "The empty d shell of Sr is projected on for the shares, and not for the counts.", "The d shell of Sr is wide enough to take in part of the neighbours' states, so its weight in the filled states can be too high.", "These states are calculated without spin–orbit coupling, which would split Bi 6p.", "The remaining notes are on the crystal's structure and ground state.", "With spin–orbit coupling a gap in r²SCAN is usually too narrow, so it needn't be nearer the real one than the gap without."], "caution": "The crystal's structure or ground state is in some doubt; see the notes after the results.", "structure": {"cell": {"a": 7.175, "b": 7.034, "c": 6.306, "beta": 103.94}, "sites": [["Sr", "4e", 0.3773, 0.0754, 0.2117], ["Bi", "4e", 0.1217, 0.6197, 0.2318], ["O", "2a", 0, 0, 0], ["O", "4e", 0.3064, 0.7007, 0.9542], ["O", "4e", 0.3214, 0.097, 0.7995]], "relaxed_in": "r²SCAN", "starting_structure": "a guess, made by putting other elements into another crystal's structure, and relaxing or resizing it with learned potentials"}, "values": {"filled_shells": {"Bi 6s": {"electrons_per_atom": 1.6, "centre_eV": -8.52, "lower_mark_eV": -9.9, "upper_mark_eV": -1.4}, "Bi 6p": {"electrons_per_atom": 1.6, "centre_eV": -3.42, "lower_mark_eV": -5.0, "upper_mark_eV": -1.4}, "O 2p": {"electrons_per_atom": 5.1, "centre_eV": -2.14, "lower_mark_eV": -4.2, "upper_mark_eV": -1.0}}, "shares_within_0.3_eV_of_the_valence_band_top_percent": {"O 2p": 72, "Bi 6s": 15, "Bi 6p": 9, "Sr 4d": 2, "the rest": 2}, "shares_within_0.3_eV_of_the_conduction_band_bottom_percent": {"Bi 6p": 50, "O 2p": 26, "Sr 4d": 7, "Bi 6s": 5, "the rest": 11}, "shares_of_the_highest_filled_state_percent": {"O 2p": 74, "Bi 6s": 14, "Bi 6p": 8, "Sr 4d": 2, "the rest": 2}, "shares_of_the_lowest_empty_state_percent": {"Bi 6p": 50, "O 2p": 25, "Sr 4d": 9, "Bi 6s": 4, "the rest": 12}}, "ground_state": {"method": "r²SCAN", "program": "our DFT code", "energy_above_hull_meV_per_atom": 16, "magnetic_order": "none"}, "notes_on_the_results": {"notes": ["The remaining notes are on the crystal's structure and ground state.", "The crystal lies 16 meV per atom above another structure of this formula, one from the Materials Project in space group Pnma.", "Without spin–orbit coupling, a wide gap in r²SCAN of an oxide of Bi is typically within about 10% of the measured edge of absorption."]}, "run_times": {"this_property": ["Our DFT code, r²SCAN single point with density of states, 2 runs (18 atoms, 4×4×4 k-mesh, 576-point k-mesh for the density of states): 23 to 40 s each on 16 vCPUs (AMD EPYC).", "Of these, the runs added for the analysis of the shells (methods run: r²SCAN) used 6.1 vCPU-minutes.", "Of these, the runs added for the analysis of the band edges (methods run: r²SCAN) used 11 vCPU-minutes.", "A calculation may also rest on runs that weren't added for it."]}}